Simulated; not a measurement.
{"formula": "RuSb2", "space_group": "Pnnm", "property": "point defect", "of": {"defect": "As on Sb's site"}, "method": {"name": "HSE06 supercell at one k-point, with the atoms held where r²SCAN left them after a search in PBEsol, and corrected for its size", "program": "VASP 6.6.1, with our DFT code for the band gap and the permittivities, and pydefect 0.10.1 for the correction", "known_error": "This sort of defect wasn't checked systematically, but donors' levels deeper than 0.1 eV were 0.3 eV from measured ones on average, and anion vacancies' 0.5 eV."}, "notes": ["Charges from +2 to −2 were calculated, in a supercell of 48 atoms whose images lie 11.1 Å apart. There, at one mean-value k-point, away from Γ, VASP relaxed 16 defect structures with PBEsol, and then, with r²SCAN, the best at each charge that the defect held. A relaxation stops, often at its first step in the second functional, once it is predicted to gain under 4 meV more in the first or 8 meV in the second, and that gain is counted. One that runs out of steps may have up to 50 meV left. The size correction (after Kumagai and Oba) uses a static permittivity of 31 to 36 by axis.", "An electron that might trap itself beside it wasn't sought. Only the nearest neighbours are listed, so longer bonds may be left out."], "caution": "The crystal's structure or ground state is in some doubt; see the notes after the results.", "structure": {"cell": {"a": 5.979, "b": 6.714, "c": 3.214}, "sites": [["Ru", "2a", 0, 0, 0], ["Sb", "4g", 0.1825, 0.3588, 0]], "relaxed_in": "r²SCAN", "starting_structure": "a measured one from the Crystallography Open Database"}, "values": {"host_band_gap_eV": 0.49, "stable_charges": [0], "transition_levels": []}, "ground_state": {"method": "r²SCAN", "program": "our DFT code", "energy_above_hull_meV_per_atom": 0, "magnetic_order": "none"}, "notes_on_the_results": {"notes": ["VASP then ran HSE06 on two of the defect's structures and on the perfect cell, with the atoms held. Those are the states that were stable in r²SCAN or might become so, and the hybrid hasn't tested any other charge. The valence-band top is the perfect cell's highest level, moved by r²SCAN's step from its k-point to the true top, and the gap of 0.5 eV is HSE06's by our DFT code. These values leave out spin–orbit coupling, which widens the ground state's gap by 0.03 eV.", "The defect is neutral at every Fermi level, with no level found in the gap. No positive state was found to be stable in the gap (though the crossing (+2/0) lies only 0.22 eV inside the valence band). No negative state was found to be stable in the gap.", "Counting from the valence-band top, the study from r²SCAN's energies, in the same gap, has no level in the gap.", "At a charge of 0, it has 3 Ru at 2.55 to 2.59 Å and 3 Sb at 2.80 to 3.19 Å, where Sb had 3 Ru at 2.66 Å and 3 Sb at 2.89 to 3.21 Å.", "The remaining notes are on the crystal's structure and ground state.", "In r²SCAN, a gap as narrow as this crystal's is often half the real one, or less."]}, "run_times": {"this_property": ["Our DFT code, r²SCAN single point (6 atoms, 72 k-points): 6 s on 4 vCPUs (AMD EPYC).", "Our DFT code, HSE06 single point with band energies, 3 runs (6 atoms, 108 k-points): from 66 s (bands at 7 k-points) to 93 s (bands at 9 k-points) on 16 vCPUs (AMD EPYC), summing to 4.0 min.", "Our DFT code, r²SCAN single point with band energies (6 atoms, 225 k-points, bands at 4 k-points): 10 s on 4 vCPUs (AMD EPYC).", "Our DFT code, r²SCAN DFPT Γ-point phonons, permittivity and Born charges with their ground state (6 atoms, 300 k-points, further k-points of its own for the field's response): 67 s on 16 vCPUs (AMD EPYC).", "pydefect, finite-size charge corrections, 15 runs: 2 to 3 s each on 4 vCPUs (AMD EPYC), summing to 33 s.", "Its runs, timed or not, include those on the perfect crystal, and the semilocal search for the defect's structures."]}}